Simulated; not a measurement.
{"material": "amorphous SiO₂/largely crystalline HfO₂ with an oxide layer of 50% Ca and 50% Po", "family": "dipole layers between amorphous silica and largely crystalline hafnia", "design": {"dopant": "Ca", "codopant": "Po", "share": 50}, "added_cations_1e14_per_cm2": {"Ca": 3.63, "Po": 3.63}, "method": "Learned potentials made this structure. NEP89 quenched the two films, and PET-MAD relaxed them, and then, with every mass set to 25 u, melted the middle of the stack at 5000 K, held it at 3200 K for 4.5 ps, cooled it to 1400 K in 9 ps and then to 100 K, and relaxed it. r²SCAN at 500 eV (PAW, Γ point, dipole correction) then relaxed it for up to 12 steps, towards 0.12 eV/Å. Atoms tagged 0 stayed where the potentials put them, and those tagged 2 moved as one body. The undoped stacks' and crystalline oxides' values were calculated beforehand in the DFT code, with the same PAW files. A threshold shift is the vacuum step of a blank, which is the same stack with a layer of HfO₂, less this stack's.", "check_against_measurements": "This method missed its check: for six elements, differences between mean shifts were 0.32 V off, where 0.25 was allowed and predicting no change gives 0.44. That supports a large change's direction, and not its size. The other quantities are unchecked. No measured shift was compared for Ca. No measured shift was compared for Po.", "limits": "There is no silicon channel, gate metal or fixed charge, and the layer was put at the interface by hand. The potentials have no explicit long-range electrostatics. PET-MAD's energies favour large dipoles more than r²SCAN's do, so it probably exaggerates differences between layers. The slab's free faces can set its gap. The melt's height is fixed by an assumed volume for each oxide, which the added thickness mostly repeats.", "note": "This is one small glass. Its step scatters from glass to glass by 0.6 to 1.2 V, depending on the layer, so only the mean of many is a prediction. A state's shares are as the DFT code divides it among the atoms, and another division would give other shares.", "zero_of_the_shifts": "The blank only adds HfO₂ to HfO₂, which should shift nothing, yet its vacuum step lies 0.26 ± 0.05 V from that of the stack with no layer, for an unknown cause. So the zero of these shifts is unsure by about that much, and those from the blank were mostly more negative than the measured ones.", "threshold_shift_of_all_cells_V": {"mean": -0.968, "standard_error": 0.074, "cells": 127, "mean_from_the_stack_with_no_layer": -0.707}, "r2SCAN": {"vacuum_step_hafnia_less_silica_eV": -0.722, "slab_gap_eV": 3.498, "highest_filled_state_shares": {"O": 0.95, "Si": 0.03, "Hf": 0.01, "Ca": 0.01, "Po": 0.0}, "lowest_empty_state_shares": {"O": 0.47, "Si": 0.01, "Hf": 0.03, "Ca": 0.02, "Po": 0.47}, "threshold_shift_V": -0.922, "largest_force_left_eV_per_angstrom": 0.086, "dopants": {"Ca": {"effective_coordination_number": 4.16, "oxygen_bond_angstrom": 2.338, "share_of_its_oxygens_on_Si": 0.47, "share_of_its_oxygens_on_Hf": 0.4}, "Po": {"effective_coordination_number": 3.73, "oxygen_bond_angstrom": 2.082, "share_of_its_oxygens_on_Si": 0.36, "share_of_its_oxygens_on_Hf": 0.5}}, "Si_O_Si_bridges": 41, "oxygens_on_one_Si": 13, "O_O_bonds": 0}, "structure_from_the_learned_potentials": {"cell_angstrom": [10.5, 10.5, 29.0], "elements": "O Si Si O O Si Si O O Si O O Si O O O O O Si O O O O O O O O O Si O O Si O O O Si Si O O O Si O O O Si O O Si O O Si Si Si O Si O O O O Si O O Si Si Si O Si Si O O O O O O Hf O Hf Hf O O O O Hf Hf O Hf O O O O O O Hf Hf O O Hf Hf O O Hf O O Hf Hf O O O O Hf Hf O O Hf O O Hf O O O O O Hf O O Hf O Hf O Hf O O O O Hf O O O Hf O O O O Hf Ca O Po O O O Ca O O O O O Ca O Po Ca O Po Po O", "tags": "01110100000101101000111101010101000000001111011110100011100101011101100111221122212122111222121122112212222111121121112212121211122222121122112111111111111111111111", "positions_angstrom": [[0.079, 10.281, 7.616], [6.668, 5.459, 12.892], [2.352, 5.628, 16.142], [0.781, 3.494, 9.744], [1.404, 2.57, 7.412], [6.467, 2.916, 9.024], [5.028, 10.358, 6.98], [2.867, 2.865, 5.302], [10.083, 4.404, 7.635], [9.795, 4.608, 6.024], [2.537, 8.238, 8.384], [7.553, 3.386, 9.989], [1.362, 2.436, 5.79], [9.008, 7.95, 11.384], [4.482, 0.083, 10.915], [9.0, 10.304, 5.457], [7.687, 6.712, 9.557], [5.268, 10.115, 8.559], [1.043, 3.939, 8.212], [8.203, 4.44, 5.673], [8.653, 9.229, 9.15], [5.652, 5.977, 11.718], [0.636, 1.973, 11.929], [0.612, 9.025, 10.068], [4.459, 1.349, 6.676], [9.938, 10.154, 12.223], [0.972, 0.906, 5.4], [4.441, 7.962, 10.272], [0.024, 10.211, 5.978], [5.858, 4.44, 13.95], [4.045, 9.175, 6.447], [4.009, 1.627, 10.675], [6.815, 3.069, 7.456], [0.403, 8.743, 5.457], [2.076, 5.134, 7.817], [9.358, 0.05, 8.668], [3.682, 5.298, 8.039], [0.218, 3.483, 5.263], [10.279, 6.094, 5.574], [7.656, 1.917, 5.337], [4.358, 6.434, 10.856], [0.497, 5.191, 12.092], [9.618, 5.52, 18.133], [2.47, 1.548, 10.064], [0.621, 7.326, 6.197], [4.136, 5.404, 9.59], [4.09, 2.492, 12.006], [5.197, 9.402, 10.068], [6.67, 9.077, 10.645], [2.228, 7.192, 5.986], [10.404, 8.766, 11.546], [4.264, 2.882, 6.148], [7.805, 0.562, 6.202], [8.265, 0.832, 7.747], [0.016, 0.94, 13.052], [5.089, 2.268, 9.518], [1.222, 5.52, 15.07], [6.435, 10.212, 6.198], [4.238, 3.925, 7.405], [1.425, 6.388, 11.669], [4.31, 6.599, 7.285], [1.154, 6.544, 10.027], [3.308, 7.849, 6.995], [0.893, 1.939, 10.327], [1.114, 7.847, 9.056], [10.137, 1.091, 9.691], [7.058, 3.302, 5.885], [7.925, 8.142, 10.138], [3.053, 6.277, 11.824], [5.545, 3.432, 5.268], [0.199, 7.421, 7.782], [9.52, 1.79, 14.0], [9.688, 7.275, 20.085], [4.985, 1.935, 14.873], [4.163, 3.778, 22.211], [0.281, 3.781, 23.685], [5.809, 9.05, 19.595], [3.178, 7.342, 18.392], [5.578, 5.533, 21.728], [3.048, 5.528, 21.923], [2.723, 0.277, 23.733], [6.958, 0.318, 19.805], [6.826, 2.027, 23.311], [0.526, 5.508, 19.562], [8.3, 5.528, 21.923], [6.827, 9.027, 23.311], [7.922, 4.088, 16.038], [1.896, 2.071, 17.921], [6.979, 3.759, 19.744], [7.972, 7.277, 23.735], [5.532, 3.781, 23.683], [5.576, 2.031, 21.726], [3.256, 3.758, 18.317], [1.578, 9.026, 23.313], [6.909, 6.679, 14.02], [1.883, 5.54, 17.786], [1.577, 5.527, 23.314], [4.164, 7.278, 22.212], [7.214, 9.017, 18.138], [6.952, 7.266, 19.895], [1.577, 2.027, 23.311], [0.281, 0.281, 23.684], [7.184, 1.994, 17.867], [9.414, 3.778, 22.211], [9.413, 7.28, 22.211], [0.281, 7.283, 23.687], [0.326, 2.032, 21.728], [4.402, 5.56, 18.282], [9.667, 0.3, 20.006], [8.403, 7.323, 18.447], [5.815, 5.529, 19.669], [3.05, 9.027, 21.923], [1.686, 7.19, 19.787], [8.402, 3.764, 18.276], [7.973, 0.277, 23.734], [4.411, 2.042, 18.136], [8.386, 0.232, 18.294], [4.449, 3.753, 20.069], [2.722, 7.275, 23.736], [3.049, 2.03, 21.922], [1.145, 0.197, 13.991], [8.299, 9.029, 21.923], [3.134, 0.302, 18.38], [2.723, 3.777, 23.737], [1.683, 0.357, 19.815], [9.413, 0.279, 22.21], [2.832, 0.27, 16.261], [5.841, 2.021, 19.563], [4.434, 0.248, 20.04], [4.162, 0.279, 22.21], [5.531, 0.282, 23.684], [0.328, 5.533, 21.729], [8.299, 2.029, 21.921], [5.53, 7.281, 23.687], [0.571, 9.032, 19.603], [0.328, 9.031, 21.727], [8.347, 10.476, 16.142], [4.474, 9.055, 17.987], [6.828, 5.527, 23.313], [5.578, 9.031, 21.728], [4.427, 7.375, 20.067], [9.67, 3.755, 20.032], [7.973, 3.777, 23.736], [0.526, 2.067, 19.562], [7.239, 1.911, 15.341], [0.962, 7.834, 12.348], [3.849, 3.268, 14.051], [3.198, 7.055, 16.252], [1.992, 9.036, 18.147], [7.126, 5.57, 18.043], [4.027, 9.063, 15.559], [1.724, 3.821, 19.712], [6.09, 9.354, 14.9], [7.97, 7.248, 16.294], [1.756, 2.726, 14.786], [9.682, 2.067, 18.021], [10.292, 4.231, 13.912], [9.71, 8.987, 18.128], [1.065, 1.187, 15.836], [9.005, 5.098, 10.485], [8.084, 4.88, 12.509], [6.55, 5.61, 15.872], [7.96, 8.843, 14.917], [3.436, 4.343, 16.19]]}, "structure_after_r2SCAN": {"cell_angstrom": [10.5, 10.5, 29.0], "elements": "O Si Si O O Si Si O O Si O O Si O O O O O Si O O O O O O O O O Si O O Si O O O Si Si O O O Si O O O Si O O Si O O Si Si Si O Si O O O O Si O O Si Si Si O Si Si O O O O O O Hf O Hf Hf O O O O Hf Hf O Hf O O O O O O Hf Hf O O Hf Hf O O Hf O O Hf Hf O O O O Hf Hf O O Hf O O Hf O O O O O Hf O O Hf O Hf O Hf O O O O Hf O O O Hf O O O O Hf Ca O Po O O O Ca O O O O O Ca O Po Ca O Po Po O", "tags": "01110100000101101000111101010101000000001111011110100011100101011101100111221122212122111222121122112212222111121121112212121211122222121122112111111111111111111111", "positions_angstrom": [[0.079, 10.281, 7.616], [6.694, 5.541, 12.81], [2.296, 5.895, 15.935], [0.804, 3.49, 9.739], [1.404, 2.57, 7.412], [6.484, 2.912, 9.022], [5.028, 10.358, 6.98], [2.867, 2.865, 5.302], [10.083, 4.404, 7.635], [9.795, 4.608, 6.024], [2.537, 8.238, 8.384], [7.573, 3.39, 9.979], [1.362, 2.436, 5.79], [8.998, 7.95, 11.353], [4.491, 0.106, 10.925], [9.0, 10.304, 5.457], [7.69, 6.713, 9.514], [5.268, 10.115, 8.559], [1.043, 3.939, 8.212], [8.203, 4.44, 5.673], [8.639, 9.233, 9.137], [5.658, 6.018, 11.641], [0.716, 1.92, 11.858], [0.594, 9.05, 10.047], [4.459, 1.349, 6.676], [9.88, 10.176, 12.188], [0.972, 0.906, 5.4], [4.406, 7.996, 10.269], [0.024, 10.211, 5.978], [5.848, 4.59, 13.89], [4.045, 9.175, 6.447], [3.989, 1.636, 10.622], [6.815, 3.069, 7.456], [0.403, 8.743, 5.457], [2.076, 5.134, 7.817], [9.358, 0.05, 8.668], [3.682, 5.298, 8.039], [0.218, 3.483, 5.263], [10.279, 6.094, 5.574], [7.656, 1.917, 5.337], [4.337, 6.465, 10.835], [0.492, 5.203, 12.04], [9.615, 5.817, 17.936], [2.482, 1.504, 9.944], [0.621, 7.326, 6.197], [4.105, 5.419, 9.591], [3.975, 2.555, 11.916], [5.191, 9.42, 10.067], [6.659, 9.064, 10.637], [2.228, 7.192, 5.986], [10.377, 8.79, 11.521], [4.264, 2.882, 6.148], [7.805, 0.562, 6.202], [8.265, 0.832, 7.747], [-0.042, 1.003, 12.977], [5.106, 2.261, 9.499], [1.12, 5.736, 14.917], [6.435, 10.212, 6.198], [4.238, 3.925, 7.405], [1.418, 6.416, 11.663], [4.31, 6.599, 7.285], [1.174, 6.575, 10.022], [3.308, 7.849, 6.995], [0.923, 1.918, 10.265], [1.112, 7.866, 9.048], [10.127, 1.107, 9.666], [7.058, 3.302, 5.885], [7.912, 8.138, 10.112], [3.05, 6.311, 11.837], [5.545, 3.432, 5.268], [0.199, 7.421, 7.782], [9.44, 1.933, 13.809], [9.695, 7.582, 19.862], [4.92, 2.112, 14.722], [4.155, 4.076, 21.99], [0.274, 4.079, 23.465], [5.8, 9.336, 19.377], [3.164, 7.628, 18.164], [5.571, 5.831, 21.508], [3.041, 5.826, 21.702], [2.715, 0.575, 23.513], [6.95, 0.618, 19.588], [6.819, 2.325, 23.091], [0.525, 5.808, 19.362], [8.292, 5.827, 21.703], [6.82, 9.325, 23.091], [7.976, 4.395, 15.823], [1.893, 2.353, 17.719], [6.977, 4.052, 19.545], [7.964, 7.575, 23.515], [5.524, 4.079, 23.463], [5.568, 2.329, 21.505], [3.239, 4.041, 18.105], [1.57, 9.324, 23.092], [7.0, 6.814, 13.841], [1.875, 5.829, 17.582], [1.57, 5.825, 23.093], [4.157, 7.576, 21.992], [7.201, 9.31, 17.919], [6.949, 7.558, 19.684], [1.57, 2.325, 23.091], [0.274, 0.579, 23.464], [7.178, 2.305, 17.649], [9.407, 4.076, 21.991], [9.406, 7.578, 21.991], [0.273, 7.581, 23.467], [0.319, 2.33, 21.507], [4.421, 5.845, 18.012], [9.665, 0.603, 19.779], [8.402, 7.622, 18.25], [5.796, 5.825, 19.451], [3.042, 9.325, 21.703], [1.692, 7.479, 19.569], [8.41, 4.056, 18.096], [7.965, 0.575, 23.514], [4.408, 2.337, 17.922], [8.37, 0.53, 18.099], [4.442, 4.063, 19.835], [2.715, 7.573, 23.515], [3.041, 2.328, 21.702], [1.018, 0.262, 13.986], [8.292, 9.327, 21.703], [3.141, 0.58, 18.185], [2.716, 4.075, 23.516], [1.684, 0.646, 19.607], [9.406, 0.577, 21.99], [2.842, 0.542, 16.076], [5.836, 2.323, 19.35], [4.437, 0.531, 19.814], [4.155, 0.577, 21.99], [5.523, 0.58, 23.464], [0.321, 5.831, 21.508], [8.292, 2.327, 21.701], [5.523, 7.579, 23.466], [0.564, 9.324, 19.388], [0.32, 9.329, 21.507], [8.331, 10.777, 15.94], [4.464, 9.324, 17.753], [6.82, 5.825, 23.092], [5.57, 9.329, 21.508], [4.422, 7.653, 19.827], [9.668, 4.042, 19.811], [7.966, 4.075, 23.515], [0.525, 2.357, 19.36], [7.183, 2.214, 15.147], [0.939, 7.863, 12.322], [3.793, 3.447, 13.911], [3.149, 7.318, 16.003], [1.979, 9.325, 17.931], [7.128, 5.854, 17.842], [4.014, 9.337, 15.327], [1.72, 4.118, 19.501], [6.111, 9.524, 14.707], [8.007, 7.527, 16.103], [1.728, 2.872, 14.548], [9.693, 2.365, 17.795], [10.132, 4.395, 13.871], [9.704, 9.29, 17.905], [1.069, 1.402, 15.714], [9.023, 5.105, 10.428], [8.087, 4.901, 12.433], [6.589, 5.885, 15.707], [7.991, 9.135, 14.784], [3.367, 4.593, 15.961]]}, "run_times": ["melt and quench of 2 cells with the learned potential PET-MAD, 64 runs (164 atoms): 1,978 to 8,835 s each on 4 vCPUs (AMD EPYC, Intel Xeon).", "r²SCAN relaxation, 127 runs (164 atoms): 495 to 2,556 s each on 16 vCPUs (AMD EPYC, Intel Xeon).", "HSE06 single point, 4 runs (164 atoms): 1,406 to 2,789 s each on 16 vCPUs (Intel Xeon)."]}